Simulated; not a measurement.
{"step": "SiI4* → SiI3* + I*", "face": "CoSi(100)", "about": "Part of a network of reactions for the thermal atomic layer deposition of CoSi on itself. The slab was cut from the crystal at rev-vdW-DF2's lattice (a = 4.419 Å), and is 7.5 Å thick, with its lowest 50% of atoms held and Co and Si outermost. In rev-vdW-DF2 it had the lowest surface energy, by only 1 to 3%, of 29 endings of 6 low-index faces that aren't polar, each in its smallest cell, at chemical potentials midway between those of the film's equilibria with its two neighbouring solids. In rev-vdW-DF2's tests of this slab with Cl, CO and an adatom, a finer k-mesh than the energies' moved an energy of adsorption by up to 0.008 eV (0.5%), a wider cell (where the site was the same) by 0.005 eV (0.3%), and more held layers by 0.01 eV (0.7%), where the percentages are of those energies' mean size. The clean slab has no moment in rev-vdW-DF2, but r²SCAN+rVV10 has a magnetic state that is 20 meV an atom lower, which isn't used.", "method": "Plane-wave PAW DFT in our DFT code. rev-vdW-DF2 made the structures and vibrations, from starts that learned potentials proposed, and r²SCAN+rVV10, optB88-vdW and RPBE are single points on those structures. optB88-vdW is close kin to rev-vdW-DF2, so their agreement shows little, and RPBE has no dispersion, so it binds large fragments too weakly. A star marks what is adsorbed. Each fragment is alone in its cell on a clean face, where a film that grows is crowded and rough. Energies are electronic, with no zero-point energy unless they say so. The slab is Co48Si48, with its lowest 48 atoms held, in a cell of 1.17 nm² by 25 Å, with a dipole correction. Its k-mesh is 2×2 shifted for structures and 3×3 for energies, which are extrapolated from a Gaussian smearing of 0.2 eV. Each energy had a search for lower electronic states. rev-vdW-DF2's also tested for a magnet, and the other methods have spin only where it found one. Wavenumbers are with the slab held still, so by the reduced mass the stretch of a bond to one of its atoms is too low, by up to about half where that atom is much the lighter. Reactants and products are each at their lowest found, and apart, from runs that aren't among those timed here. For a metal complex that any cycle doses, a whole silane, H2, O2, O3 and N2O, that is only among the forms in which it lands from the gas. Free molecules and solids were relaxed in rev-vdW-DF2 too, in cells and meshes of their own, and each method has one cutoff for them and the slab. Atoms count as bonded within 1.22 times the sum of their covalent radii plus 0.1 Å, and hollows of different stacking aren't told apart.", "search": "The learned potential PET-MAD began 18 scans and 40 guesses with the bonds half made, and refined the lowest, which it also tried at 24 other places. Another learned potential climbed from 32 copies of the lowest tops. DFT tried 3 of the lowest paths, and a lower one may exist. Moves between sites and conformers are taken to be faster than the step. One calculator jumped between all these structures, which is the likely cause of any warning on its trajectory's energy.", "known_errors": ["Against 15 barriers of small molecules on Ru, Rh, Ir and NiAl, derived from measurements (three are those of functionals that match molecular beams, one of them RPBE), the mean absolute error was 0.41 eV (46% of the mean size) in rev-vdW-DF2, 0.50 (55%) in r²SCAN+rVV10, 0.35 (39%) in optB88-vdW and 0.16 (18%) in RPBE. On average rev-vdW-DF2 put the 7 from the gas 0.56 eV (77%) too low, the 5 splittings on the surface 0.29 eV (31%) too low and the 3 recombinations 0.28 eV (22%) too high. In rev-vdW-DF2, 29 differences between them of over 0.2 eV (0.87 on average) were 58% off, and 86% had the right sign. So rev-vdW-DF2 missed our pass mark (0.2 eV and 25%, with differences under 50% off and 85% right in sign). RPBE met it. Trends between faces are barely tested. No measured case had a halogen, a precursor or a large ligand, or was on Mo or a silicide.", "A random 162 steps were searched again on PET-MAD alone, about three times as hard and from another seed. In rev-vdW-DF2 its top was over 0.1 eV lower (about 14% of a typical barrier) in 24, and that much higher in 11. Only 10 of the lower ones were converged saddles that lead to the products, and those were at most 0.5 eV lower.", "As a test of the program alone, VASP made r²SCAN+rVV10 single points on the same structures for 1099 steps of smaller fragments without spin. Its barriers differed from our DFT code's by a mean 0.004 eV (0.6% of their mean size), and by at most 0.03."], "outcome": "The top is a saddle that was converged on DFT's forces, with a negative curvature along its mode. DFT relaxations from its two sides gave the structures before and after it. Those could stop at 0.05 eV/Å, so either may be a shelf and no true minimum.", "top_above_the_reactants_eV": {"rev-vdW-DF2": 0.01, "r²SCAN+rVV10": 0.03, "optB88-vdW": 0.04, "RPBE": 0.01, "range": "0.03 eV, of values near zero (0.03 eV without RPBE)"}, "top_above_the_free_molecule_eV": {"rev-vdW-DF2": -3.46, "r²SCAN+rVV10": -3.51, "optB88-vdW": -3.44, "RPBE": -1.43, "range": "2.08 eV, 70% of their mean size (0.07 eV without RPBE)", "signs": "agree"}, "reaction_energy_eV": {"rev-vdW-DF2": -0.12, "r²SCAN+rVV10": -0.23, "optB88-vdW": -0.09, "RPBE": -0.55, "range": "0.46 eV, 186% of their mean size (0.14 eV without RPBE)", "signs": "agree"}, "rates": {"about": "By transition-state theory, at kT/h over the highest in free energy of the top and the two sides, with no tunnelling, diffusion or count of equivalent paths. Where two fragments meet, a constant is per site, and is to be multiplied by both coverages. The adsorbate's atoms vibrate harmonically on a rigid slab, with imaginary modes and those under 50 cm⁻¹ raised to that, which understates the entropy of what is loosely bound.", "°C": [200, 300, 400], "forward": {"rev-vdW-DF2_zero_point_change_to_the_top_eV": -0.01, "rev-vdW-DF2_prefactor_over_the_top_at_300_°C_per_s": "2.9e+12", "log10_rate_constant_per_s": {"rev-vdW-DF2": [12.4, 12.5, 12.5], "r²SCAN+rVV10": [12.2, 12.2, 12.3], "optB88-vdW": [12.1, 12.2, 12.2], "RPBE": [12.4, 12.4, 12.4], "range": [0.3, 0.3, 0.3], "range_without_RPBE": [0.3, 0.3, 0.3]}}, "backward": {"rev-vdW-DF2_zero_point_change_to_the_top_eV": -0.02, "rev-vdW-DF2_prefactor_over_the_top_at_300_°C_per_s": "3.0e+12", "log10_rate_constant_per_s": {"rev-vdW-DF2": [11.3, 11.5, 11.7], "r²SCAN+rVV10": [9.8, 10.3, 10.6], "optB88-vdW": [11.3, 11.5, 11.7], "RPBE": [6.6, 7.7, 8.4], "range": [4.7, 3.8, 3.3], "range_without_RPBE": [1.5, 1.2, 1.1]}}, "from_the_gas": {"about": "Of an ideal gas that is trapped at every collision, and then either leaves or takes this step, on 15 sites a nm².", "collisions_per_site_and_s_at_10_Pa": [3500.0, 3200.0, 2900.0], "log10_chance_per_collision": {"rev-vdW-DF2": [0.0, 0.0, 0.0], "r²SCAN+rVV10": [0.0, 0.0, 0.0], "optB88-vdW": [0.0, 0.0, 0.0], "RPBE": [0.0, 0.0, 0.0], "range": [0.0, 0.0, 0.0], "range_without_RPBE": [0.0, 0.0, 0.0]}}}, "in_rev-vdW-DF2": {"apart": {"SiI4*": "I to 1 Co (×4); Si to 1 Si", "I*": "I to 1 Co and 1 Si", "SiI3*": "I to 1 Co (×2); Si to 1 Co"}, "along_the_path": {"before": {"eV_against_the_top_on_the_structures_mesh": -0.02, "parting_Si2–I3_Å": 2.95, "bonded": "I to 1 Co (×4); Si to 1 Si"}, "top": {"eV_against_the_top_on_the_structures_mesh": 0.0, "parting_Si2–I3_Å": 3.12, "bonded": "I to 1 Co (×4); Si to 1 Si"}, "after": {"eV_against_the_top_on_the_structures_mesh": -0.48, "parting_Si2–I3_Å": 4.13, "bonded": "I to 1 Co and 1 Si (×2); Si to 2 Co and 3 Si; I to 1 Co (×2)"}}, "at_the_top": {"bonds_to_the_slab_Å": {"I1–Co(s)": [2.54], "Si2–Si(s)": [2.52], "I3–Co(s)": [2.54], "I4–Co(s)": [2.56], "I5–Co(s)": [2.55]}, "own_bonds_Å": {"I1–Si2": 3.03, "Si2–I3": 3.12, "Si2–I4": 2.76, "Si2–I5": 2.81}, "bader_charge_e": -0.52, "bader_charges_e": {"I1": -0.28, "Si2": 0.57, "I3": -0.29, "I4": -0.26, "I5": -0.25}, "work_function_eV": {"clean": 4.79, "with_it": 4.97}, "d_band_centre_of_the_bonded_atoms_when_clean_eV": -1.05, "largest_move_of_a_slab_atom_Å": 0.14, "wavenumbers_cm-1": "14i 25 28 48 55 59 64 64 84 105 110 113 119 168 245", "structure_Å": "I1 0.00 0.00 2.60; Si2 0.02 -2.98 2.03; I3 3.09 -2.93 2.57; I4 -2.68 -2.90 2.58; I5 0.27 -5.72 2.57; Co(s) 0.02 0.08 0.05; Si(s) 1.06 -2.00 -0.05; Co(s) 3.17 -3.06 0.04; Co(s) -3.06 -3.03 0.05; Co(s) 0.05 -6.14 0.06"}}, "notes": ["Past the top further bonds part, to give SiI* + 3 I*, so the path doesn't end at the equation's products, and any backward rate follows only from detailed balance."], "run_times": ["a search for a fragment's poses with the learned potential PET-MAD (101 atoms): 1,104 s on 16 vCPUs (AMD EPYC).", "a search for a step's saddles with the learned potential PET-MAD (101 atoms): 1,402 s on 16 vCPUs (AMD EPYC).", "rev-vdW-DF2 search for a saddle and its ends in our DFT code, with the learned potential PET-MAD choosing the steps, 2 runs (101 atoms): 816 to 999 s each on 16 vCPUs (AMD EPYC).", "rev-vdW-DF2 relaxation of a slab in our DFT code (96 atoms): 26 s on 16 vCPUs (AMD EPYC).", "rev-vdW-DF2 single point on a slab in our DFT code, with a search for lower electronic states, 3 runs (96 to 101 atoms): 18 to 571 s each on 16 vCPUs (AMD EPYC).", "r²SCAN+rVV10 single point on a slab in our DFT code, with a search for lower electronic states, 2 runs (96 to 101 atoms): 173 to 196 s each on 16 vCPUs (AMD EPYC).", "optB88-vdW single point on a slab in our DFT code, with a search for lower electronic states, 2 runs (96 to 101 atoms): 42 to 77 s each on 16 vCPUs (AMD EPYC).", "RPBE single point on a slab in our DFT code, with a search for lower electronic states, 2 runs (96 to 101 atoms): 36 to 69 s each on 16 vCPUs (AMD EPYC).", "searches for saddles and their ends with a learned potential, and not DFT (101 atoms): 20 s on one shared H100.", "rev-vdW-DF2 force constants of an adsorbate by finite differences in our DFT code (101 atoms): 544 s on 16 vCPUs (AMD EPYC)."]}